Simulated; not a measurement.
{"property": "hyperfine couplings of a paramagnetic defect, as ESR and ENDOR would see them", "host": "zinc-blende InP", "formula": "InP", "defect": "a vacancy of In", "symbol": "v_In", "charge": 0, "spin_S": "1/2", "method": "Every coupling is calculated by DFT, and not measured, in the plane-wave PAW program VASP 6.6.1 (a patched build), with the tensors as in Szász, Hornos, Marsman and Gali (Phys. Rev. B 88, 075202). Each is under its method's name: the screened hybrid HSE06; DD-PBE0, an unscreened hybrid with a share of 1/ε∞ = 0.103 of exact exchange (with ε∞ from r²SCAN in our DFT code); the meta-GGA r²SCAN; or the GGA PBEsol. With less exact exchange a trapped carrier tends to spread further. The cell has 216 sites, on r²SCAN's lattice from our DFT code, with one mean-value k-point, a cutoff of 280 eV and the PAW files In and P_GW. The starting structure and the spin came from an earlier search over sites, shapes and spins, in r²SCAN and HSE06 in our DFT code. HSE06 relaxed it at that spin, aiming at forces under 0.05 eV/Å. Each method was then made self-consistent at that one structure and spin, from HSE06's orbitals. To show the one k-point's error, which is probably smaller in the hybrids, PBEsol was also run on a 2×2×2 Monkhorst–Pack mesh. It leaves out the frozen core's polarisation at In and P. No quadrupole coupling is given for In, as the field gradient there depends too much on the PAW file or on spin–orbit coupling. The calculation is scalar-relativistic, with no spin–orbit coupling, and so has no g shift and no orbital term. It has no vibrations either. Nuclear spins, moments and abundances are from EasySpin's table, after Stone (IAEA INDC(NDS)-0658 and 0650).", "lab_check": "For nuclei other than transition-metal guests' own, the method passed its check against 73 measured couplings of 45 centres: HSE06's median error in a coupling's size was 7%, with 65 within 30%. DD-PBE0's was 7%, r²SCAN's 10% and PBEsol's 19%. HSE06's median error in 16 measured quadrupole couplings' sizes was 8%, and 58 of 71 centres had the point group of their source's model. Signs weren't checked, and many of the measured values were read from abstracts or from others' tables. Another 8 measured centres have no finished calculation.", "known_error": "In tests in HSE06 on a few centres, the largest coupling of the atom with the most spin changed by up to 7% in a cell twice as large (5 centres, in SiC, AlN, Si₃N₄ and HfO₂), by up to 3% with a higher cutoff and finer grids (9 centres), and by under 1% when relaxed further (10). In the first two of those tests, weaker couplings changed by up to 11% and 6%. All of those were at the Γ point. For five more centres in smaller cells of InGaZnO₄, In₂O₃ and ZnO, three of them at a mean-value point, the higher cutoff and finer grids changed none by over 4%. In narrower gaps the spin reaches further, and the errors are larger: for Se⁺ in Si, in PBEsol, 512 sites on a mesh changed the nearest Si's coupling by about 20%, and a weaker one by over a factor of two. Each PAW file was tested on a few small radicals or free ions, against all-electron X2C in PySCF in the same functional, with the coupling's operator by our own code. Each isotope below has VASP's error in a for the worst test with s-like spin, and for the worst with pure p or d spin, whose a comes from polarisation alone, where there was such a test. Those errors are percentages of the all-electron HSE06 value, and a positive one lies on the side away from zero. With p or d spin, much of r²SCAN's and PBEsol's difference from HSE06 in a is this error in the core's treatment, so b and the atoms' spins compare the functionals more fairly. The field gradients weren't tested in that way. Quadrupole couplings of B, Zn, Ga, Ge and In may be somewhat off. Searching 61 defects again, with three times the random moves, found a lower state at 7 of their 183 stable charges (4%).", "definitions": "Couplings are for H = S·A·I, with the state's whole spin S, and include the sign of the isotope's magnetic moment. The isotropic part a is the contact term. The axial part b is half of the dipolar principal value of largest size, so an axial tensor has a + 2b along its axis and a − b across it. At g = 2, 28.0 MHz splits a line by 1 mT. Vzz is the electric field gradient's principal value of largest size, and η is |Vxx − Vyy|/|Vzz|. In the methods other than HSE06, b and Vzz are from the principal values whose axes lie nearest to HSE06's. An atom's spin is the net spin, in electrons, of all the space that is nearer to it than to any other atom, so a vacancy's is shared among its neighbours. The parts by angular momentum are those within its PAW sphere, which misses much of a diffuse orbital and can take in some of a neighbour's. Places are in Å from the defect's middle. They and the axes are in the Cartesian frame of the primitive cell below. A small v is a vacancy.", "notes": ["The search met a lower state, at this charge or another, in which the host had rearranged further or another defect had formed. That state wasn't taken as a start.", "The search left doubts about this state, such as whether the rearranged host holds its carrier as much as the defect does, or whether it's the lowest.", "Another state, with S = 3/2, was relaxed too, and in HSE06 lies 0.43 eV above this one."], "structure_in_HSE06": {"in_words": "One P lies between the sites, with 3 P at 2.25 Å. A 4-fold site of P is empty, 3.88 Å from the P. A 4-fold site of In is empty, 1.32 Å from the P. The two empty sites are 2.56 Å apart. Of the host's other atoms, these have drawn together: In–In from 4.18 to 3.09 Å. A host's atom between the sites, with an empty site beside it, has sometimes just swung aside, with its bonds whole.", "atoms_as_element_x_y_z_spin": ["P 1.00 1.00 -1.00 0.00", "In -2.67 -0.19 2.37 0.07", "In -2.67 -2.37 0.19 0.07", "P 1.65 -1.06 -1.63 0.00", "P 1.65 1.63 1.06 0.00", "P -1.07 1.63 -1.63 0.00", "In 0.05 -2.61 2.61 0.37", "In 0.25 3.22 -3.22 0.00", "In 3.22 3.22 -0.26 0.00", "In 3.22 0.26 -3.22 0.00"]}, "spin_on_all_atoms_by_element": {"HSE06": {"In": 0.64, "P": 0.36}, "DD-PBE0": {"In": 0.62, "P": 0.38}, "r²SCAN": {"In": 0.61, "P": 0.39}, "PBEsol": {"In": 0.6, "P": 0.4}, "PBEsol on the mesh": {"In": 0.58, "P": 0.41}}, "isotopes": {"³¹P": {"I": "1/2", "γ/2π_MHz/T": 17.251, "natural_abundance_percent": 100.0, "tests_on_radicals": {"with s-like spin": {"all_electron_a_in_HSE06_MHz": 1159, "VASP's_error_percent": {"HSE06": 2, "r²SCAN": -4, "PBEsol": 3}}, "with pure p spin": {"all_electron_a_in_HSE06_MHz": 131, "VASP's_error_percent": {"HSE06": 14, "r²SCAN": -21, "PBEsol": 31}}, "VASP's_error_in_b_in_HSE06_percent": -1}}, "¹¹⁵In": {"I": "9/2", "γ/2π_MHz/T": 9.386, "Q_barn": 0.77, "natural_abundance_percent": 95.71, "tests_on_radicals": {"with s-like spin": {"all_electron_a_in_HSE06_MHz": 3007, "VASP's_error_percent": {"HSE06": -1, "r²SCAN": 1, "PBEsol": 4}}, "with pure p spin": {"all_electron_a_in_HSE06_MHz": -489, "VASP's_error_percent": {"HSE06": 8, "r²SCAN": 53, "PBEsol": 2}}, "VASP's_error_in_b_in_HSE06_percent": 2}}}, "about_the_shells": "No symmetry was imposed on the runs. The approximate point group has those of the crystal's operations that keep the nearby atoms within 0.07 Å (0.2 Å in a flexible network, if its bonds match), and the main spins and their couplings within 15%, in HSE06 or on a mesh if one was run. Spins and tensors are averaged over it, since the supercell and its k-point often have less symmetry than the defect. Where they split like nuclei by more than that, the group found is too low. A shell is the nuclei of one element that lie about as far from the defect's middle and whose principal values match within about 5% of the largest, by symmetry or by chance. Its values are their mean, and its place, neighbours and axis are those of one of them. Only the defect's own atoms, those with the most spin and the most strongly coupled are given, and none that lies nearly as close to the defect's image in the next cell. The values are for one frozen structure, whose spin can be gathered on fewer atoms than ESR finds. A real centre that hops or tunnels between like distortions shows their average, and one on another of the host's sites may differ.", "approximate_point_group": "Cs", "shells": [{"nucleus": "³¹P", "count": 1, "role": "the defect's own", "caution": "Some of these results are doubtful; see the notes after them.", "place_Å": "1.00 1.00 -1.00", "from_the_nearest_atom_with_the_most_spin_Å": 5.2, "neighbours": "3 P at 2.25 Å", "spin_on_each_atom": {"HSE06": 0.001, "DD-PBE0": 0.001, "r²SCAN": 0.001, "PBEsol": 0.002, "PBEsol on the mesh": 0.001}, "isotropic_a_MHz": {"HSE06": 1.65, "DD-PBE0": 2.54, "r²SCAN": 2.53, "PBEsol": 4.46, "PBEsol on the mesh": 1.6}, "axial_b_MHz": {"HSE06": 0.5, "DD-PBE0": 0.57, "r²SCAN": 0.65, "PBEsol": 0.74, "PBEsol on the mesh": 0.44}, "principal_values_in_HSE06_MHz": [2.64, 1.22, 1.09], "axis_of_b_in_HSE06": "-0.12 -0.70 0.70", "notes_on_the_results": {"caution": ["Between the one k-point and the mesh, PBEsol differs by over a third in this shell's largest hyperfine coupling, so every method is rough there."]}}, {"nucleus": "¹¹⁵In", "count": 1, "role": "the one with the most spin in HSE06", "place_Å": "0.05 -2.61 2.61", "neighbours": "3 P at 2.59 to 2.60 Å", "spin_on_each_atom": {"HSE06": 0.37, "DD-PBE0": 0.338, "r²SCAN": 0.357, "PBEsol": 0.295, "PBEsol on the mesh": 0.3}, "spin_in_its_sphere_in_HSE06": {"s": 0.145, "p": 0.157, "d": -0.002}, "isotropic_a_MHz": {"HSE06": 3818, "DD-PBE0": 3546, "r²SCAN": 3759, "PBEsol": 3133, "PBEsol on the mesh": 3148}, "axial_b_MHz": {"HSE06": 90.3, "DD-PBE0": 81.9, "r²SCAN": 91.5, "PBEsol": 70.2, "PBEsol on the mesh": 71.9}, "principal_values_in_HSE06_MHz": [3999, 3728, 3728], "axis_of_b_in_HSE06": "0.56 -0.58 0.58"}, {"nucleus": "¹¹⁵In", "count": 2, "place_Å": "-2.67 -0.19 2.37", "from_the_nearest_atom_with_the_most_spin_Å": 3.65, "neighbours": "3 P at 2.59 to 2.70 Å and 1 In at 3.09 Å", "spin_on_each_atom": {"HSE06": 0.065, "DD-PBE0": 0.063, "r²SCAN": 0.06, "PBEsol": 0.059, "PBEsol on the mesh": 0.064}, "spin_in_its_sphere_in_HSE06": {"s": 0.018, "p": 0.019, "d": 0.011}, "isotropic_a_MHz": {"HSE06": 480, "DD-PBE0": 472, "r²SCAN": 512, "PBEsol": 441, "PBEsol on the mesh": 515}, "axial_b_MHz": {"HSE06": 20.4, "DD-PBE0": 17.9, "r²SCAN": 21.7, "PBEsol": 14.6, "PBEsol on the mesh": 15.0}, "principal_values_in_HSE06_MHz": [521, 467, 453], "axis_of_b_in_HSE06": "0.22 0.43 0.88"}, {"nucleus": "¹¹⁵In", "count": 2, "place_Å": "3.17 -5.65 2.72", "from_the_nearest_atom_with_the_most_spin_Å": 4.36, "neighbours": "4 P at 2.56 to 2.57 Å", "spin_on_each_atom": {"HSE06": 0.021, "DD-PBE0": 0.021, "r²SCAN": 0.02, "PBEsol": 0.021, "PBEsol on the mesh": 0.021}, "spin_in_its_sphere_in_HSE06": {"s": 0.008, "p": 0.01, "d": 0.003}, "isotropic_a_MHz": {"HSE06": 203, "DD-PBE0": 219, "r²SCAN": 211, "PBEsol": 231, "PBEsol on the mesh": 204}, "axial_b_MHz": {"HSE06": 7.34, "DD-PBE0": 6.91, "r²SCAN": 7.43, "PBEsol": 6.11, "PBEsol on the mesh": 6.68}, "principal_values_in_HSE06_MHz": [218, 197, 194], "axis_of_b_in_HSE06": "0.38 -0.41 0.83"}, {"nucleus": "³¹P", "count": 2, "place_Å": "1.67 -1.28 4.15", "from_the_nearest_atom_with_the_most_spin_Å": 2.6, "neighbours": "4 In at 2.54 to 2.60 Å", "spin_on_each_atom": {"HSE06": 0.063, "DD-PBE0": 0.062, "r²SCAN": 0.064, "PBEsol": 0.057, "PBEsol on the mesh": 0.06}, "spin_in_its_sphere_in_HSE06": {"s": 0.008, "p": 0.025, "d": 0.002}, "isotropic_a_MHz": {"HSE06": 172, "DD-PBE0": 167, "r²SCAN": 172, "PBEsol": 160, "PBEsol on the mesh": 160}, "axial_b_MHz": {"HSE06": 16.5, "DD-PBE0": 16.0, "r²SCAN": 16.3, "PBEsol": 14.2, "PBEsol on the mesh": 15.4}, "principal_values_in_HSE06_MHz": [205, 157, 154], "axis_of_b_in_HSE06": "0.65 0.45 0.62"}, {"nucleus": "³¹P", "count": 1, "place_Å": "-1.24 -4.20 4.20", "from_the_nearest_atom_with_the_most_spin_Å": 2.59, "neighbours": "4 In at 2.55 to 2.59 Å", "spin_on_each_atom": {"HSE06": 0.063, "DD-PBE0": 0.062, "r²SCAN": 0.063, "PBEsol": 0.058, "PBEsol on the mesh": 0.059}, "spin_in_its_sphere_in_HSE06": {"s": 0.008, "p": 0.027, "d": 0.001}, "isotropic_a_MHz": {"HSE06": 156, "DD-PBE0": 152, "r²SCAN": 155, "PBEsol": 146, "PBEsol on the mesh": 139}, "axial_b_MHz": {"HSE06": 17.7, "DD-PBE0": 17.2, "r²SCAN": 17.1, "PBEsol": 15.4, "PBEsol on the mesh": 16.1}, "principal_values_in_HSE06_MHz": [192, 140, 138], "axis_of_b_in_HSE06": "-0.40 -0.65 0.65"}, {"nucleus": "³¹P", "count": 2, "place_Å": "-4.16 -1.25 -1.65", "from_the_nearest_atom_with_the_most_spin_Å": 6.15, "neighbours": "4 In at 2.54 to 2.62 Å", "spin_on_each_atom": {"HSE06": 0.035, "DD-PBE0": 0.033, "r²SCAN": 0.038, "PBEsol": 0.031, "PBEsol on the mesh": 0.037}, "spin_in_its_sphere_in_HSE06": {"s": 0.007, "p": 0.014, "d": 0.001}, "isotropic_a_MHz": {"HSE06": 148, "DD-PBE0": 146, "r²SCAN": 154, "PBEsol": 146, "PBEsol on the mesh": 131}, "axial_b_MHz": {"PBEsol": 7.01, "PBEsol on the mesh": 9.58}, "principal_values_in_HSE06_MHz": [166, 140, 138], "axis_of_b_in_HSE06": "0.52 -0.50 0.69"}, {"nucleus": "¹¹⁵In", "count": 1, "place_Å": "0.23 -5.67 5.67", "from_the_nearest_atom_with_the_most_spin_Å": 4.33, "neighbours": "4 P at 2.55 to 2.56 Å", "spin_on_each_atom": {"HSE06": 0.017, "DD-PBE0": 0.017, "r²SCAN": 0.016, "PBEsol": 0.017, "PBEsol on the mesh": 0.016}, "spin_in_its_sphere_in_HSE06": {"s": 0.006, "p": 0.008, "d": 0.003}, "isotropic_a_MHz": {"HSE06": 147, "DD-PBE0": 160, "r²SCAN": 152, "PBEsol": 169, "PBEsol on the mesh": 141}, "axial_b_MHz": {"HSE06": 6.11, "DD-PBE0": 5.71, "r²SCAN": 6.08, "PBEsol": 5.04, "PBEsol on the mesh": 5.37}, "principal_values_in_HSE06_MHz": [159, 142, 140], "axis_of_b_in_HSE06": "0.83 -0.40 0.40"}], "agreement_between_methods": {"about": "Each is against HSE06. The overlap is 1 − Σ|s − s′|/Σ(|s| + |s′|) over all atoms, and is 1 where their spins are the same. The counts and the mean are over the shells above that have a principal value of 5 MHz or more in HSE06, and the mean is of the changes' sizes, in the principal value whose axis lies nearest to that of HSE06's largest.", "DD-PBE0": {"overlap_of_the_atoms'_spins": 0.96, "shells_with_the_same_sign_of_a": "7 of 7", "same_strongest_shell": true, "mean_change_in_the_largest_principal_value_percent": 5}, "r²SCAN": {"overlap_of_the_atoms'_spins": 0.97, "shells_with_the_same_sign_of_a": "7 of 7", "same_strongest_shell": true, "mean_change_in_the_largest_principal_value_percent": 3}, "PBEsol": {"overlap_of_the_atoms'_spins": 0.89, "shells_with_the_same_sign_of_a": "7 of 7", "same_strongest_shell": true, "mean_change_in_the_largest_principal_value_percent": 10}}, "host_crystal": {"space_group": "F-43m", "primitive_cell_Å": ["2.9534 -2.9534 0.0000", "-2.9534 0.0000 -2.9533", "2.9534 2.9534 0.0000"], "supercell_matrix": [[-3, -6, -3], [-3, 0, 3], [-3, 0, -3]], "nearest_image_Å": 17.7}, "run_times": ["a rough start in PBEsol or PBEsol+U, an HSE06 relaxation, and the couplings in HSE06 and then in the three other methods, and in PBEsol on a mesh, in VASP (215 atoms): 9,281 s on 32 vCPUs (AMD EPYC).", "a rough start in PBEsol or PBEsol+U and an HSE06 relaxation of the other state, in VASP (215 atoms): 5,465 s on 32 vCPUs (AMD EPYC)."]}